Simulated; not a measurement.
{"formula": "La5Sc4Pt4", "space_group": "I4/m", "property": "relaxed structure and formation energy", "method": {"name": "r²SCAN", "program": "dft", "known_error": "On alloys and other crystals with few anions or none in our tests, it missed measured formation enthalpies by 0.05 eV per atom and volumes by 1.5% on average. Its competing phases and elements may have used any of our builds. Put on one zero, their energies agreed within 0.13 meV per atom in nine of ten, but about one magnetic run in fifty ended in another state."}, "notes": ["DFT took every step of the relaxation. No distortion of lower symmetry was looked for, except any that an order of spins or orbitals brings, so the crystal may be unstable against one.", "The values with spin–orbit coupling rest on a further run, with no atom moved and the spins started along c. All the others leave it out.", "The hull is built from a list of measured and predicted phases of these elements, in the same method. Most of those were relaxed by a learned potential and then loosely by DFT, which in a few left the potential's cell as it was.", "In our tests the cohesive energies of 22 transition metals missed by 0.4 eV per atom on average, and a compound carries its elements' errors in proportion.", "The states at the Fermi level are averaged over about 0.1 eV.", "A label such as La1 counts that element's sites, in the structure's order.", "The formation energy is relative to double hcp La, hcp Sc (ferromagnetic in r²SCAN, unlike the real metal; the moments lower that metal by about 40 meV per Sc atom) and fcc Pt.", "Our list of phases has no other structure of this formula, so none was compared.", "r²SCAN can give a metal moments that are too large, or that the real one lacks, and can choose the wrong order."], "caution": "Some of these results are doubtful; see the notes after them.", "values": {"formation_energy_eV_per_atom": -0.811, "energy_above_hull_meV_per_atom": 105, "cohesive_energy_eV_per_atom": 5.31, "band_gap_eV": 0.0, "states_at_fermi_level_per_eV_per_atom": 1.04, "unenhanced_sommerfeld_coefficient_mJ_per_K2_per_mol_of_atoms": 2.45, "density_g_per_cm3": 8.18, "volume_Å3_per_atom": 25.83, "magnetic_order": "antiferromagnetic", "kind_of_order_is_decided_in_this_method": false, "net_moment_μB_per_formula_unit": 0.0, "formation_energy_with_spin_orbit_eV_per_atom": -0.805, "band_gap_with_spin_orbit_eV": 0.0, "states_at_fermi_level_with_spin_orbit_per_eV_per_atom": 0.98, "dimensions_of_bonding": 3, "is_polar": false, "nearest_neighbours_Å": {"Sc–Pt": 2.68, "La–Pt": 3.18}, "neighbours": {"La1": "4 Pt at 3.38 Å and 10 La (8 at 3.68 and 2 at 3.98 Å)", "La2": "5 Pt (2 at 3.18, 2 at 3.20 and 1 at 3.67 Å), 4 Sc (2 at 3.50, 1 at 3.56 and 1 at 3.83 Å) and 6 La (2 at 3.68, 2 at 3.81 and 2 at 3.98 Å)", "Sc": "3 Pt (2 at 2.68 and 1 at 2.88 Å), 5 Sc (4 at 3.26 and 1 at 3.65 Å) and 4 La (2 at 3.50, 1 at 3.56 and 1 at 3.83 Å)", "Pt": "3 Sc (2 at 2.68 and 1 at 2.88 Å) and 6 La at 3.18 to 3.67 Å"}, "shortest_distances_of_other_pairs_Å": {"Pt–Pt": 3.98}, "lowest_mixture_of_other_formulas": [{"formula": "La7Pt3", "space_group": "P6_3mc", "share_of_atoms": 0.513, "formation_energy_eV_per_atom": -0.844, "structure_is_from": "the Materials Project"}, {"formula": "Sc2Pt", "space_group": "Pnma", "share_of_atoms": 0.462, "formation_energy_eV_per_atom": -1.047, "structure_is_from": "the Materials Project"}, {"formula": "La", "share_of_atoms": 0.026}], "energy_above_that_mixture_meV_per_atom": 105, "lower_form_from_a_second_start": {"space_group": "I4/m", "cell": {"a": 11.877, "c": 4.723}, "sites": [["La", "2a", 0, 0, 0], ["La", "8h", 0.3042, 0.3717, 0], ["Sc", "8h", 0.1011, 0.5856, 0], ["Pt", "8h", 0.078, 0.2697, 0]]}}, "structure": {"cell": {"a": 12.995, "c": 3.977}, "sites": [["La", "2a", 0, 0, 0], ["La", "8h", 0.3051, 0.3623, 0], ["Sc", "8h", 0.1116, 0.5851, 0], ["Pt", "8h", 0.0431, 0.2563, 0]], "relaxed_in": "r²SCAN", "before_relaxation": {"source": "a calculated one from the Alexandria database", "space_group": "I4/m", "cell": {"a": 12.989, "c": 3.988}, "sites": [["La", "2a", 0, 0, 0], ["La", "8h", 0.3109, 0.3653, 0], ["Sc", "8h", 0.1088, 0.5862, 0], ["Pt", "8h", 0.0464, 0.2571, 0]]}}, "notes_on_the_results": {"notes": ["A second start reached a lower form with another magnetic state, so the kind of order isn't decided.", "Started from a learned potential's guess instead, DFT relaxes the crystal into another form, with space group I4/m and 25.62 Å³ per atom, which is 24 meV per atom lower, and which the energy above the hull doesn't count. That form is ferromagnetic, with moments of up to 0.14 μB within atomic spheres.", "Neighbours in that form: La1 has 4 Pt at 3.33 Å and 8 La at 3.65 Å [cuboctahedron]. La2 has 5 Pt (1 at 2.95, 2 at 3.22 and 2 at 3.51 Å), 4 Sc (1 at 3.47, 1 at 3.50 and 2 at 3.52 Å) and 6 La (2 at 3.65, 2 at 3.93 and 2 at 3.95 Å). Sc has 3 Pt (1 at 2.73 and 2 at 2.82 Å), 5 Sc (1 at 3.15 and 4 at 3.24 Å) and 4 La (1 at 3.47, 1 at 3.50 and 2 at 3.52 Å). Pt has 3 Sc (1 at 2.73 and 2 at 2.82 Å) and 6 La at 2.95 to 3.51 Å.", "The other values and the later notes are of the crystal, and not of that form."]}, "run_times": {"relaxation_and_ground_state": ["The learned potential PET-MAD, first guess at the structure, which DFT may not use (13 atoms): 13 s on 4 vCPUs (AMD EPYC).", "r²SCAN single point, 11 runs (13 atoms): from 26 s (96 k-points, light settings) to 52 s (48 k-points, spin-polarised) on 4 vCPUs (Intel Xeon), summing to 7.7 min.", "r²SCAN single point, 20 runs: from 13 s (13 atoms, 324 k-points) to 6.6 min (13 atoms, 324 k-points, spin-polarised) on 16 vCPUs (Intel Xeon), summing to 22 min.", "r²SCAN relaxation, 4 runs (13 atoms): from 16 s (160 k-points, 5 steps) to 43 s (135 k-points, spin-polarised, 6 steps) on 16 vCPUs (Intel Xeon), summing to 2.1 min.", "r²SCAN single point with band energies (13 atoms, 324 k-points, bands at 203 k-points, spin-polarised): 13 min on 16 vCPUs (Intel Xeon).", "r²SCAN single point with density of states (13 atoms, 81 k-points, 648-point k-mesh for the density of states, spin-polarised): 3.8 min on 16 vCPUs (Intel Xeon).", "r²SCAN+SOC single point with density of states (13 atoms, 81 k-points, 648-point k-mesh for the density of states): 19 min on 16 vCPUs (Intel Xeon).", "Together these used 16 vCPU-hours."]}}